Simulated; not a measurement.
{"formula": "CaIn6Ga", "space_group": "P4/mmm", "property": "Bader charges", "method": {"name": "r²SCAN, with Bader's analysis of the density", "program": "our DFT code", "known_error": "In our tests on over 100 crystals, our DFT code's and VASP's mean charges of an element differed by 0.01 e in the median, and by about 0.3 e at most, in perchlorates, where our DFT code's match a calculation with all the electrons."}, "notes": ["Sites are numbered by element in the order of the structure's list, and are given only where an element's atoms differ by 0.05 e or more.", "A Bader charge is not an oxidation state: in a salt it's usually smaller, and in an alloy it also counts how the atoms share the space.", "Our own script averages the atoms' charges, and gives any maximum of the density on a bond between two like atoms of a non-metal or metalloid to those atoms.", "Electrons between the atoms, as in an electride, count as an atom's unless the density has a maximum there."], "structure": {"cell": {"a": 6.864, "c": 4.294}, "sites": [["Ca", "1a", 0, 0, 0], ["In", "2f", 0, 0.5, 0], ["In", "4k", 0.2659, 0.2659, 0.5], ["Ga", "1c", 0.5, 0.5, 0]], "relaxed_in": "r²SCAN", "starting_structure": "a calculated one from the Alexandria database"}, "values": {"mean_charges_e": {"Ca": 1.32, "In": -0.2, "Ga": -0.14}, "charges_of_unlike_sites_e": {"In1": -0.16, "In2": -0.22}, "mean_basin_volumes_Å3": {"Ca": 15.1, "In": 27.6, "Ga": 21.8}}, "ground_state": {"method": "r²SCAN", "program": "our DFT code", "energy_above_hull_meV_per_atom": 80, "magnetic_order": "none"}, "run_times": {"this_property": ["Our DFT code, r²SCAN single point with Bader charges (8 atoms, 400 k-points): 21 s on 4 vCPUs (AMD EPYC)."]}}